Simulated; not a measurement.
{"formula": "Na3FeO3", "space_group": "P2_1/c", "property": "band gap and magnetic moments under pressure", "method": {"name": "r²SCAN+U (U = 2.5 eV on Fe), from cells of slightly less and more volume with the shape and atoms relaxed, at 0 K", "program": "dft", "known_error": "In our tests of r²SCAN on nine mostly stiff crystals without moments, the gap's dE/d ln V was on average 1.0 eV from the measured one and its dE/dP 7 meV per GPa, though a soft crystal's error per GPa can be many times that, and those tests say nothing of a magnet's slopes."}, "notes": ["The remaining notes are on the crystal's structure and ground state.", "In our tests on oxides, the gap in r²SCAN with a U missed measured ones by 0.5 eV on average, and was about as often too wide as too narrow.", "r²SCAN+U can choose the wrong magnetic order, or give one to a crystal that really has none."], "values": {"gap_slope_with_pressure_meV_per_GPa": 35.8, "gap_slope_with_log_volume_eV": -2.38, "least_direct_gap_slope_with_log_volume_eV": -2.44, "log_moment_slope_with_log_volume": 0.06, "hydrostatic_bulk_modulus_GPa": 66.6}, "structure": {"cell": {"a": 5.761, "b": 12.558, "c": 6.152, "beta": 121.88}, "sites": [["Na", "4e", 0.035, 0.0155, 0.2794], ["Na", "4e", 0.0559, 0.2209, 0.694], ["Na", "4e", 0.4292, 0.0955, 0.1413], ["Fe", "4e", 0.4166, 0.6642, 0.7427], ["O", "4e", 0.049, 0.6275, 0.5478], ["O", "4e", 0.3209, 0.0625, 0.6974], ["O", "4e", 0.4686, 0.7297, 0.0458]], "relaxed_in": "r²SCAN+U (U = 2.5 eV on Fe)", "starting_structure": "a measured one from the Crystallography Open Database"}, "ground_state": {"method": "r²SCAN+U", "program": "dft", "energy_above_hull_meV_per_atom": 0, "band_gap_eV": 2.8, "magnetic_order": "antiferromagnetic"}, "notes_on_the_results": {"notes": ["With 2% less and more volume (steps of 0.02 in ln V), and the shape and atoms relaxed, in the same magnetic order, the pressure changes by +1.39 and −1.27 GPa, which is a bulk modulus of 66.6 GPa. Each 1% of volume changes a by 0.35%, b by 0.38% and c by 0.24%, and the angles too.", "The r²SCAN+U gap changes by +47 meV when squeezed and by −48 meV when stretched, so dE/d ln V is −2.38 eV and dE/dP is 35.8 meV per GPa.", "The least direct gap changes by +48 meV when squeezed and by −49 meV when stretched, so its dE/d ln V is −2.44 eV and its dE/dP is 36.7 meV per GPa.", "The integral of the spin density's size, which is 0.67 μB per atom, changes by −0.11% when squeezed and by +0.11% when stretched, so d ln m/d ln V is 0.06."]}, "run_times": {"this_property": ["r²SCAN+U relaxation in a fixed cell, 7 runs (56 atoms, 48 k-points, spin-polarised): from 51 s (2 steps) to 2.3 min (4 steps) on 16 vCPUs, summing to 11 min.", "r²SCAN+U single point with band energies, 3 runs (56 atoms, 48 k-points, bands at 35 k-points, spin-polarised): 48 to 96 s each on 16 vCPUs, summing to 3.4 min.", "Together these used 3.8 vCPU-hours."]}}